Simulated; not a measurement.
{"formula": "TcCl4", "space_group": "Pbca", "property": "lattice thermal conductivity", "of": {"temperature_K": 300}, "method": {"name": "the phonons' Boltzmann equation with three-phonon, four-phonon and isotope scattering but none by spins, and wave-like tunnelling between branches, on forces from r²SCAN+rVV10", "program": "The DFT code, phono3py 4.13 and FourPhonon 1.3, with our own scripts for the force constants", "known_error": "In our test of r²SCAN+rVV10 near 300 K on 14 crystals of layers or chains, and none of molecules, it was typically a factor of 1.4 from the measured value, and mostly too high. None of those was a metal or a magnet, or held hydrogen."}, "notes": ["The conductivity is a mean over directions, for the perfect lattice as it is at 0 K, whether or not that survives to this temperature.", "The force constants were fitted to the forces in 18 randomly displaced supercells, with Born charges found by perturbation theory with PBEsol+U, on the crystal as relaxed in that, with a U of 3.5 eV on Tc.", "Across weak bonds the value is the least sure: in three layered crystals, other random supercells moved it by 11 to 24%, and the ratio of the best direction to the worst by up to 37%.", "The strongest bonds set the cubic forces' share, which says little of a loosely held atom.", "The carriers' medians are weighted by the heat that each mode carries, and that of the free path needn't be the product of the other two. These medians follow whichever modes still carry the heat, so more scattering can raise them.", "The carriers' speed along a direction is only its part that way, and the figures that name no direction are of the mean.", "Branches are counted from the lowest at each wavevector.", "The phonons' mesh has 105 wavevectors, and a listed mode's share of the heat is that of all its equivalent wavevectors together. The modes nearest Γ also stand for the longer waves that the mesh misses, so their shares, and those of the lowest frequencies, depend on the mesh. The four-phonon rates are sampled at random, so the lifetime and share of a mode that is scattered mostly that way can be far off.", "Tunnelling between branches is in the conductivity, and is left out of the shares of the heat and of the medians.", "An element's sites are numbered in the order in which the structure lists them.", "The heat capacity and the diffusivity too are the vibrations' alone.", "Tc is taken as one isotope, and the defects that radioactive decay leaves in a real crystal, which lower its conductivity, are left out.", "Wavevectors q are in the reciprocal axes of the conventional cell.", "The remaining notes are on the crystal's structure and ground state.", "Without a U, the gap in r²SCAN+rVV10 of a compound with moments on an open d shell can be several times too narrow.", "r²SCAN+rVV10 can choose the wrong magnetic order, or give one to a crystal that really has none."], "values": {"conductivity_W_per_m_K": 0.97, "conductivity_by_axis_W_per_m_K": {"a": 1.8, "b": 0.59, "c": 0.49}, "isotopically_pure_conductivity_W_per_m_K": 1.0, "conductivity_in_100_nm_grains_W_per_m_K": 0.82, "conductivity_by_axis_within_one_100_nm_grain_W_per_m_K": {"a": 1.5, "b": 0.51, "c": 0.42}, "frequency_below_which_heat_is_carried_in_100_nm_grains_cm-1": {"50%": 38, "90%": 138}, "percent_of_heat_by_the_lowest_three_branches_in_100_nm_grains": 38, "lattice_thermal_diffusivity_mm2_per_s": 0.62, "isochoric_heat_capacity_MJ_per_m3_K": 1.56, "heat_carriers": {"median_free_path_nm": 12, "median_speed_km_per_s": 1.5, "median_lifetime_ps": 8.5, "percent_of_heat_capacity_that_carries_half_the_heat": 1.5}, "heat_carriers_along_the_best_direction": {"median_speed_km_per_s": 1.4, "median_lifetime_ps": 6.4, "percent_of_heat_capacity_that_carries_half_the_heat": 1.3}, "heat_carriers_along_the_worst_direction": {"median_speed_km_per_s": 1.1, "median_lifetime_ps": 12, "percent_of_heat_capacity_that_carries_half_the_heat": 0.26}, "frequency_below_which_heat_is_carried_cm-1": {"50%": 33, "90%": 120}, "percent_of_heat_by_frequency_cm-1": {"0 to 20": 16, "20 to 40": 45, "40 to 60": 23, "60 to 80": 2, "80 to 100": 3, "100 to 120": 2, "120 to 140": 2, "140 to 160": 3, "160 to 180": 1, "over 180": 4}, "percent_of_heat_by_branch": {"1": 16, "2": 15, "3": 9, "4": 13, "5": 8, "6": 4, "7 to 120": 35}, "modes_that_carry_the_most_heat": [{"branch": 4, "at": "q = (1/7, 0, 0)", "equivalent_wavevectors": 2, "frequency_cm-1": 30, "speed_km_per_s": 3.6, "lifetime_ps": 27, "percent_of_heat": 6.6}, {"branch": 5, "at": "q = (1/7, 1/5, 0)", "equivalent_wavevectors": 4, "frequency_cm-1": 33, "speed_km_per_s": 3.3, "lifetime_ps": 14, "percent_of_heat": 4.8}, {"branch": 2, "at": "q = (1/7, 1/5, 1/3)", "equivalent_wavevectors": 8, "frequency_cm-1": 23, "speed_km_per_s": 1.5, "lifetime_ps": 15, "percent_of_heat": 2.1}, {"branch": 4, "at": "q = (0, 0, 1/3)", "equivalent_wavevectors": 2, "frequency_cm-1": 22, "speed_km_per_s": 2.5, "lifetime_ps": 15, "percent_of_heat": 1.8}, {"branch": 1, "at": "q = (1/7, 1/5, 0)", "equivalent_wavevectors": 4, "frequency_cm-1": 19, "speed_km_per_s": 1.9, "lifetime_ps": 16, "percent_of_heat": 1.8}, {"branch": 2, "at": "q = (1/7, 1/5, 0)", "equivalent_wavevectors": 4, "frequency_cm-1": 19, "speed_km_per_s": 1.9, "lifetime_ps": 16, "percent_of_heat": 1.8}, {"branch": 1, "at": "q = (1/7, 1/5, 1/3)", "equivalent_wavevectors": 8, "frequency_cm-1": 21, "speed_km_per_s": 1.8, "lifetime_ps": 10, "percent_of_heat": 1.8}, {"branch": 2, "at": "q = (1/7, 0, 0)", "equivalent_wavevectors": 2, "frequency_cm-1": 17, "speed_km_per_s": 2.1, "lifetime_ps": 21, "percent_of_heat": 1.8}], "heat_capacity_weighted_anharmonic_linewidth_percent_of_frequency": 1.8, "cubic_forces_at_classical_thermal_displacements_percent_of_harmonic": 16, "four_phonon_percent_of_heat_carrying_phonons_scattering": 19, "tunnelling_percent_of_conductivity": 11}, "structure": {"cell": {"a": 6.022, "b": 11.542, "c": 13.978}, "sites": [["Tc", "8c", 0.0962, 0.1284, 0.1782], ["Cl", "8c", 0.0544, 0.7482, 0.4303], ["Cl", "8c", 0.0778, 0.7444, 0.1917], ["Cl", "8c", 0.2294, 0.5122, 0.3084], ["Cl", "8c", 0.2468, 0.0088, 0.0695]], "relaxed_in": "r²SCAN+rVV10", "starting_structure": "a measured one from the Crystallography Open Database"}, "ground_state": {"method": "r²SCAN+rVV10", "program": "dft", "energy_above_hull_meV_per_atom": 0, "magnetic_order": "antiferromagnetic"}, "notes_on_the_results": {"notes": ["The forces are those of the antiferromagnetic state that was calculated, at 0 K. Its spins then have less symmetry than the crystal, so the fit averages the force constants over their domains, and misses the harmonic forces by 1.2%. Heat that the spins carry is left out, and so is their scattering of phonons. That scattering would lower the lattice's part, above all where the spins are disordered. In our test at 300 K, MnF₂, MnO and MnTe, and NiO and Fe₂O₃ with a U, came out at 0.7 to 1.4 times their measured conductivities, but Cr₂O₃ at 3.4 times.", "The conductivity would be 26% higher without four-phonon scattering, and 1% lower in the relaxation-time approximation.", "Our own correction for the longest sound waves, which phono3py's mesh samples poorly, gives 13% of the conductivity.", "The grains' walls are taken to scatter every phonon. The conductivity in grains includes 0.11 W/(m K) of tunnelling, which was calculated again with the walls' scattering added to the modes' widths. The values by axis within one grain include tunnelling.", "Tunnelling isn't calculated again for the mean values without four-phonon scattering and with one isotope of each element, but is held at 0.10 W/(m K).", "By the fitted force constants, the lowest optical mode at Γ is 23 cm⁻¹, moving the atoms mostly along b, with 58% of its kinetic energy on Cl (16% on Cl3 and 16% on Cl2) and 42% on Tc; and the lowest mode of the waves that double the cell, at q = (0, 0, 1/2), is 14 cm⁻¹, moving the atoms mostly along b, with 61% of its kinetic energy on Cl (16% on Cl1 and 16% on Cl4) and 39% on Tc. Under 40 cm⁻¹ the fit can be off by tens of cm⁻¹, and can hide a weak instability. A mode can be low because its atoms are heavy, so these shares needn't show which atom is held most loosely.", "A separate calculation of its harmonic spectrum, by frozen waves, found no imaginary mode at its own wavevectors."]}, "run_times": {"this_property": ["Drawing of randomly displaced supercells: 7 s on 4 vCPUs (AMD EPYC).", "r²SCAN+rVV10 single point, 16 runs (spin-polarised): from 71 s (240 atoms, 1 k-point) to 8.6 min (400 atoms, 1 k-point) on 16 vCPUs, summing to 55 min.", "r²SCAN+rVV10 single point, 6 runs (spin-polarised): from 2.6 min to 14 min (both of those: 240 atoms, 2×2×2 k-mesh) on 32 vCPUs, summing to 43 min.", "PBEsol+U single point (80 atoms, 6 k-points, spin-polarised): 35 s on 16 vCPUs (AMD EPYC).", "PBEsol+U relaxation, 2 runs (80 atoms, spin-polarised): 93 s (3×3×3 k-mesh, 2 steps) and 2.7 min (6 k-points, 10 steps) on 16 vCPUs.", "PBEsol+U single point with band energies, 2 runs (80 atoms, 3×3×3 k-mesh, spin-polarised): 6.1 min (bands at 32 k-points) and 6.6 min (bands at 18 k-points) on 16 vCPUs (Intel Xeon).", "PBEsol+U DFPT permittivity and Born charges with their ground state (80 atoms, 12 k-points, further k-points of its own for the field's response, spin-polarised): 6.1 min on 16 vCPUs (AMD EPYC).", "phono3py and FourPhonon, phonon Boltzmann transport with three-phonon scattering and randomly sampled four-phonon processes, after a fit of force constants to given forces (40 atoms, 105 three-phonon q-points): 8.4 min on 16 vCPUs (Intel Xeon).", "Together these used 46 vCPU-hours."]}}